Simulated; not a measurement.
{"formula": "Sc2CoAu", "space_group": "P4/mmm", "property": "Bader charges", "method": {"name": "r²SCAN, with Bader's analysis of the density", "program": "our DFT code", "known_error": "In our tests on over 100 crystals, our DFT code's and VASP's mean charges of an element differed by 0.01 e in the median, and by about 0.3 e at most, in perchlorates, where our DFT code's match a calculation with all the electrons."}, "notes": ["A Bader charge is not an oxidation state: in a salt it's usually smaller, and in an alloy it also counts how the atoms share the space.", "Our own script averages the atoms' charges, and gives any maximum of the density on a bond between two like atoms of a non-metal or metalloid to those atoms.", "Electrons between the atoms, as in an electride, count as an atom's unless the density has a maximum there.", "The values leave out spin–orbit coupling.", "The remaining notes are on the crystal's structure and ground state.", "r²SCAN can give a metal moments that are too large, or that the real one lacks, and can choose the wrong order."], "caution": "The crystal's structure or ground state is in some doubt; see the notes after the results.", "values": {"mean_charges_e": {"Sc": 1.53, "Co": -1.49, "Au": -1.56}, "mean_basin_volumes_Å3": {"Sc": 11.0, "Co": 21.4, "Au": 26.7}}, "structure": {"cell": {"a": 3.232, "c": 6.707}, "sites": [["Sc", "2g", 0, 0, 0.2288], ["Co", "1c", 0.5, 0.5, 0], ["Au", "1d", 0.5, 0.5, 0.5]], "relaxed_in": "r²SCAN", "starting_structure": "a calculated one from the Alexandria database"}, "ground_state": {"method": "r²SCAN", "program": "our DFT code", "energy_above_hull_meV_per_atom": 0, "magnetic_order": "antiferromagnetic"}, "notes_on_the_results": {"notes": ["The remaining notes are on the crystal's structure and ground state.", "Against the structure on which the magnetic orders were first compared, the lowest one's relaxation strains the crystal by up to 3.1%."]}, "run_times": {"this_property": ["Our DFT code, r²SCAN single point with Bader charges (8 atoms, 1,536 k-points, spin-polarised): 29 s on 16 vCPUs (AMD EPYC)."]}}